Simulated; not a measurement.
{"material": "amorphous SiO₂/largely crystalline HfO₂ with an oxide layer of 75% Mo and 25% Dy", "family": "dipole layers between amorphous silica and largely crystalline hafnia", "design": {"dopant": "Mo", "codopant": "Dy", "share": 25}, "added_cations_1e14_per_cm2": {"Dy": 1.81, "Mo": 5.44}, "method": "Learned potentials made this structure. NEP89 quenched the two films, and PET-MAD relaxed them, and then, with every mass set to 25 u, melted the middle of the stack at 5000 K, held it at 3200 K for 4.5 ps, cooled it to 1400 K in 9 ps and then to 100 K, and relaxed it. r²SCAN in our DFT code at 500 eV (PAW, Γ point, dipole correction) then relaxed it for up to 12 steps, towards 0.12 eV/Å. Atoms tagged 0 stayed where the potentials put them, and those tagged 2 moved as one body. The undoped stacks' and crystalline oxides' values were calculated beforehand in our DFT code, with the same PAW files. A threshold shift is the vacuum step of a blank, which is the same stack with a layer of HfO₂, less this stack's. The learned potential is poor for open 4f shells, so it melted Y in place of Dy, and only the DFT relaxation tells the two apart. There Dy is trivalent, with its 4f electrons held in the core, so their levels are left out of the gap.", "check_against_measurements": "This method missed its check: for six elements, differences between mean shifts were 0.32 V off, where 0.25 was allowed and predicting no change gives 0.44. That supports a large change's direction, and not its size. The other quantities are unchecked. Measured with Dy alone, in other stacks: about −0.25 V from a 1 nm cap, of which an unknown share reached the interface (Van Elshocht et al., Journal of Vacuum Science and Technology B 27, 209, 2009). No measured shift was compared for Mo.", "limits": "There is no silicon channel, gate metal or fixed charge, and the layer was put at the interface by hand. The potentials have no explicit long-range electrostatics. PET-MAD's energies favour large dipoles more than r²SCAN's do, so it probably exaggerates differences between layers. The slab's free faces can set its gap. The melt's height is fixed by an assumed volume for each oxide, which the added thickness mostly repeats.", "note": "This is one small glass. Its step scatters from glass to glass by 0.6 to 1.2 V, depending on the layer, so only the mean of many is a prediction. A state's shares are as our DFT code divides it among the atoms, and another division would give other shares.", "caution": "Some of these results are doubtful; see the notes after them.", "zero_of_the_shifts": "The blank only adds HfO₂ to HfO₂, which should shift nothing, yet its vacuum step lies 0.26 ± 0.05 V from that of the stack with no layer, for an unknown cause. So the zero of these shifts is unsure by about that much, and those from the blank were mostly more negative than the measured ones. This layer's mean shift is negative from the blank and positive from the stack with no layer, so the calculation doesn't show which way it moves a threshold.", "threshold_shift_of_all_cells_V": {"mean": -0.153, "standard_error": 0.077, "cells": 123, "mean_from_the_stack_with_no_layer": 0.105}, "r2SCAN": {"vacuum_step_hafnia_less_silica_eV": 0.956, "slab_gap_eV": 2.118, "highest_filled_state_shares": {"O": 0.94, "Si": 0.0, "Hf": 0.06, "Mo": 0.0, "Dy": 0.0}, "lowest_empty_state_shares": {"O": 0.37, "Si": 0.01, "Hf": 0.0, "Mo": 0.59, "Dy": 0.02}, "threshold_shift_V": -1.41, "largest_force_left_eV_per_angstrom": 0.088, "dopants": {"Dy": {"effective_coordination_number": 5.24, "oxygen_bond_angstrom": 2.25, "share_of_its_oxygens_on_Si": 0.27, "share_of_its_oxygens_on_Hf": 0.45}, "Mo": {"effective_coordination_number": 3.77, "oxygen_bond_angstrom": 1.772, "share_of_its_oxygens_on_Si": 0.21, "share_of_its_oxygens_on_Hf": 0.33}}, "Si_O_Si_bridges": 43, "oxygens_on_one_Si": 9, "O_O_bonds": 0}, "structure_from_the_learned_potentials": {"cell_angstrom": [10.5, 10.5, 31.0], "elements": "O O Si Si Si O O O Si O O Si O O Si O Si O Si Si O O O O O Si O Si O O O O Si O Si Si O O Si O O O O Si O O O O O O Si O O Si O O O O O O Si O Si O Si Si O O O Si Si O O O O O O O Hf O O Hf O Hf O Hf Hf O Hf O Hf Hf O O Hf O O O Hf O O O O O O Hf O O Hf O O Hf O O Hf O Hf O Hf O Hf Hf Hf O Hf O Hf O O O Hf O O O O O O O O O Hf O O Hf Mo O Dy O O O O O Mo O O Dy O O O O O O Mo O O O O Mo O O O Mo Mo", "tags": "11100011100110011011101000011110000000100010011110101111001111101011100022111121112122111221121122212221122111211111211112212211121212112211111211111111111111111111111111111", "positions_angstrom": [[5.148, 0.515, 11.237], [10.308, 1.23, 9.598], [1.106, 6.292, 11.518], [5.177, 0.056, 7.103], [10.236, 8.836, 7.489], [8.065, 0.122, 8.802], [3.708, 3.157, 12.008], [1.929, 10.409, 10.571], [4.408, 0.359, 14.777], [1.141, 4.42, 7.882], [4.697, 5.555, 5.922], [3.326, 3.085, 10.512], [7.361, 2.637, 12.634], [2.021, 5.082, 5.518], [1.091, 3.98, 6.316], [1.459, 7.87, 11.557], [5.089, 9.683, 12.126], [6.965, 6.523, 7.066], [9.369, 10.415, 9.724], [5.087, 5.098, 9.75], [1.212, 6.077, 9.862], [5.476, 10.496, 8.666], [10.008, 6.188, 11.839], [4.266, 1.364, 6.704], [8.49, 2.088, 7.073], [3.159, 6.142, 6.048], [2.283, 10.496, 5.732], [5.501, 1.164, 9.829], [1.955, 5.3, 12.394], [1.805, 2.615, 10.276], [7.819, 7.08, 9.391], [9.384, 10.019, 6.693], [2.674, 8.983, 6.246], [4.204, 9.258, 6.824], [2.622, 1.268, 6.716], [8.585, 3.684, 6.73], [8.774, 4.814, 7.91], [2.877, 6.382, 7.635], [1.419, 1.156, 9.685], [6.706, 0.15, 6.497], [2.934, 7.616, 5.364], [1.292, 8.655, 7.078], [9.123, 10.006, 11.251], [8.154, 0.487, 7.224], [1.854, 2.555, 6.138], [7.386, 6.54, 11.851], [3.406, 4.668, 9.674], [5.409, 10.098, 13.667], [5.827, 4.249, 10.882], [9.471, 7.399, 7.296], [7.106, 3.236, 11.16], [7.084, 4.106, 6.139], [7.414, 9.509, 16.28], [9.858, 10.496, 12.615], [4.312, 2.246, 9.532], [6.142, 8.677, 11.34], [10.009, 3.853, 5.883], [5.543, 4.683, 8.286], [3.541, 9.174, 12.193], [0.17, 3.572, 13.983], [8.596, 5.494, 12.039], [5.293, 6.65, 10.068], [1.982, 9.35, 11.81], [2.164, 1.002, 8.276], [6.701, 7.315, 10.619], [2.068, 5.464, 8.699], [3.236, 3.95, 15.759], [6.864, 2.064, 10.044], [3.424, 9.536, 15.284], [8.352, 6.4, 7.928], [6.032, 5.204, 6.812], [10.206, 9.215, 9.07], [9.374, 3.313, 23.991], [1.868, 10.173, 23.372], [7.349, 3.323, 19.887], [0.004, 5.993, 19.785], [7.381, 1.352, 18.219], [2.376, 5.169, 21.625], [3.31, 8.574, 23.821], [4.525, 8.273, 17.817], [4.835, 6.863, 20.11], [8.458, 9.037, 20.241], [9.952, 8.657, 25.636], [5.834, 3.698, 22.559], [1.898, 1.578, 25.297], [3.079, 1.537, 23.634], [6.103, 10.417, 17.818], [5.009, 5.725, 22.709], [8.543, 1.709, 20.005], [4.128, 3.355, 23.787], [8.685, 1.394, 23.786], [0.587, 0.008, 21.593], [9.79, 1.657, 21.952], [6.809, 4.73, 24.532], [6.023, 10.456, 22.583], [4.548, 1.304, 21.878], [9.765, 7.007, 23.75], [7.211, 7.72, 25.562], [5.936, 6.594, 24.611], [9.918, 3.329, 20.011], [9.879, 10.148, 23.496], [1.503, 3.529, 23.498], [1.979, 8.625, 25.451], [6.855, 2.001, 23.031], [6.979, 8.824, 18.788], [0.625, 6.9, 25.211], [1.722, 6.789, 23.512], [1.966, 1.735, 21.823], [6.082, 7.353, 21.712], [2.85, 8.184, 21.867], [1.891, 5.004, 25.52], [3.526, 1.642, 20.202], [10.402, 8.542, 21.312], [7.767, 5.329, 18.38], [8.606, 4.927, 20.271], [7.642, 8.865, 22.076], [8.718, 5.217, 23.752], [9.803, 0.072, 19.888], [0.908, 3.51, 21.407], [2.279, 3.285, 19.861], [1.056, 6.892, 21.508], [3.022, 5.15, 23.812], [0.51, 3.362, 25.192], [9.857, 1.602, 12.604], [8.381, 8.516, 24.157], [9.894, 1.397, 25.479], [3.603, 8.833, 20.0], [10.162, 5.157, 22.01], [7.337, 0.398, 20.845], [7.378, 10.31, 24.155], [3.647, 5.11, 19.884], [9.915, 5.188, 25.532], [2.413, 5.177, 18.161], [5.395, 8.365, 23.374], [7.423, 6.811, 23.219], [2.268, 10.358, 20.266], [3.94, 6.74, 24.872], [4.306, 10.498, 24.059], [3.461, 1.508, 14.261], [7.601, 4.591, 22.014], [6.367, 6.756, 18.49], [5.228, 9.16, 21.105], [8.362, 4.863, 13.566], [0.686, 10.247, 25.085], [8.58, 8.86, 15.163], [4.13, 2.633, 18.213], [2.493, 3.508, 13.695], [7.604, 6.906, 20.335], [1.329, 2.59, 17.22], [5.253, 0.606, 16.143], [8.817, 10.007, 13.752], [6.934, 4.16, 15.805], [6.876, 5.722, 14.993], [8.412, 4.238, 10.987], [5.096, 5.16, 18.357], [6.434, 3.488, 17.92], [1.763, 8.284, 17.365], [8.106, 7.247, 14.52], [10.088, 8.726, 15.885], [2.118, 7.258, 19.687], [4.726, 3.681, 20.81], [0.07, 6.068, 16.992], [0.49, 7.024, 18.313], [0.872, 9.97, 12.857], [3.362, 6.736, 15.608], [5.544, 5.684, 13.971], [9.675, 8.147, 18.578], [3.291, 8.175, 16.46], [4.513, 0.147, 19.084], [6.385, 6.751, 16.39], [8.662, 2.161, 15.145], [2.716, 3.539, 17.388], [9.051, 2.912, 13.707]]}, "structure_after_r2SCAN": {"cell_angstrom": [10.5, 10.5, 31.0], "elements": "O O Si Si Si O O O Si O O Si O O Si O Si O Si Si O O O O O Si O Si O O O O Si O Si Si O O Si O O O O Si O O O O O O Si O O Si O O O O O O Si O Si O Si Si O O O Si Si O O O O O O O Hf O O Hf O Hf O Hf Hf O Hf O Hf Hf O O Hf O O O Hf O O O O O O Hf O O Hf O O Hf O O Hf O Hf O Hf O Hf Hf Hf O Hf O Hf O O O Hf O O O O O O O O O Hf O O Hf Mo O Dy O O O O O Mo O O Dy O O O O O O Mo O O O O Mo O O O Mo Mo", "tags": "11100011100110011011101000011110000000100010011110101111001111101011100022111121112122111221121122212221122111211111211112212211121212112211111211111111111111111111111111111", "positions_angstrom": [[5.126, 0.507, 11.235], [10.298, 1.236, 9.578], [1.087, 6.274, 11.508], [5.177, 0.056, 7.103], [10.236, 8.836, 7.489], [8.065, 0.122, 8.802], [3.709, 3.16, 12.012], [1.882, 10.402, 10.571], [4.255, 0.289, 14.746], [1.141, 4.42, 7.882], [4.697, 5.555, 5.922], [3.319, 3.085, 10.521], [7.316, 2.63, 12.631], [2.021, 5.082, 5.518], [1.091, 3.98, 6.316], [1.424, 7.853, 11.561], [5.045, 9.67, 12.119], [6.965, 6.523, 7.066], [9.369, 10.417, 9.721], [5.077, 5.099, 9.748], [1.209, 6.089, 9.844], [5.476, 10.496, 8.666], [9.991, 6.162, 11.799], [4.266, 1.364, 6.704], [8.49, 2.088, 7.073], [3.159, 6.142, 6.048], [2.283, 10.496, 5.732], [5.482, 1.162, 9.835], [1.932, 5.261, 12.357], [1.799, 2.614, 10.275], [7.813, 7.084, 9.38], [9.384, 10.019, 6.693], [2.674, 8.983, 6.246], [4.204, 9.258, 6.824], [2.622, 1.268, 6.716], [8.585, 3.684, 6.73], [8.774, 4.814, 7.91], [2.877, 6.382, 7.635], [1.408, 1.159, 9.686], [6.706, 0.15, 6.497], [2.934, 7.616, 5.364], [1.292, 8.655, 7.078], [9.098, 9.994, 11.23], [8.154, 0.487, 7.224], [1.854, 2.555, 6.138], [7.404, 6.564, 11.844], [3.397, 4.667, 9.661], [5.327, 10.069, 13.666], [5.799, 4.24, 10.876], [9.471, 7.399, 7.296], [7.077, 3.228, 11.162], [7.084, 4.106, 6.139], [7.257, 9.546, 16.25], [9.781, 10.459, 12.63], [4.293, 2.242, 9.53], [6.111, 8.674, 11.331], [10.009, 3.853, 5.883], [5.543, 4.683, 8.286], [3.497, 9.166, 12.148], [0.144, 3.514, 13.981], [8.581, 5.478, 12.028], [5.296, 6.649, 10.053], [1.93, 9.338, 11.811], [2.164, 1.002, 8.276], [6.696, 7.322, 10.617], [2.068, 5.464, 8.699], [3.229, 3.91, 15.708], [6.843, 2.061, 10.036], [3.274, 9.46, 15.187], [8.352, 6.4, 7.928], [6.032, 5.204, 6.812], [10.206, 9.215, 9.07], [9.135, 3.295, 23.954], [1.629, 10.156, 23.335], [7.12, 3.316, 19.83], [-0.213, 5.942, 19.723], [7.143, 1.343, 18.184], [2.137, 5.156, 21.568], [3.072, 8.556, 23.784], [4.339, 8.258, 17.774], [4.594, 6.839, 20.079], [8.238, 9.019, 20.224], [9.713, 8.64, 25.599], [5.604, 3.683, 22.551], [1.66, 1.561, 25.26], [2.84, 1.52, 23.597], [5.88, 10.399, 17.82], [4.769, 5.711, 22.683], [8.306, 1.689, 19.972], [3.889, 3.338, 23.75], [8.446, 1.377, 23.75], [0.354, -0.004, 21.566], [9.567, 1.646, 21.917], [6.57, 4.712, 24.495], [5.782, 10.433, 22.556], [4.306, 1.277, 21.849], [9.526, 6.99, 23.713], [6.972, 7.703, 25.525], [5.697, 6.576, 24.574], [9.681, 3.308, 19.98], [9.64, 10.131, 23.459], [1.264, 3.512, 23.461], [1.74, 8.608, 25.414], [6.616, 1.984, 22.993], [6.779, 8.811, 18.747], [0.386, 6.882, 25.174], [1.483, 6.772, 23.475], [1.733, 1.725, 21.78], [5.835, 7.326, 21.686], [2.618, 8.158, 21.829], [1.652, 4.987, 25.483], [3.3, 1.628, 20.175], [10.168, 8.518, 21.276], [7.546, 5.321, 18.325], [8.373, 4.908, 20.23], [7.401, 8.842, 22.038], [8.479, 5.2, 23.715], [9.568, 0.056, 19.852], [0.678, 3.493, 21.364], [2.044, 3.266, 19.802], [0.815, 6.866, 21.481], [2.783, 5.132, 23.775], [0.272, 3.344, 25.155], [9.759, 1.559, 12.64], [8.142, 8.499, 24.12], [9.655, 1.379, 25.442], [3.368, 8.814, 19.984], [9.929, 5.147, 21.968], [7.108, 0.382, 20.812], [7.139, 10.293, 24.118], [3.421, 5.073, 19.838], [9.676, 5.17, 25.495], [2.211, 5.134, 18.074], [5.156, 8.348, 23.337], [7.182, 6.794, 23.183], [2.038, 10.332, 20.25], [3.701, 6.723, 24.835], [4.067, 10.48, 24.022], [3.316, 1.425, 14.178], [7.366, 4.569, 21.967], [6.148, 6.743, 18.484], [5.004, 9.138, 21.06], [8.36, 4.852, 13.541], [0.447, 10.229, 25.048], [8.534, 8.918, 15.258], [3.952, 2.625, 18.202], [2.44, 3.457, 13.7], [7.371, 6.884, 20.301], [1.215, 2.568, 17.039], [5.044, 0.573, 16.129], [8.714, 9.891, 13.704], [6.814, 4.214, 15.766], [6.833, 5.813, 15.042], [8.371, 4.234, 10.966], [4.884, 5.145, 18.316], [6.237, 3.48, 17.86], [1.597, 8.187, 17.268], [8.274, 7.174, 14.802], [10.009, 9.09, 16.029], [1.883, 7.241, 19.632], [4.482, 3.665, 20.796], [-0.145, 6.084, 16.921], [0.284, 6.993, 18.275], [0.805, 9.944, 12.851], [3.257, 6.664, 15.576], [5.621, 5.866, 13.878], [9.482, 8.129, 18.534], [3.141, 8.118, 16.398], [4.279, 0.134, 19.059], [6.195, 6.819, 16.378], [8.58, 2.208, 15.178], [2.586, 3.519, 17.309], [9.002, 2.92, 13.73]]}, "notes_on_the_results": {"known_limit": "Where our DFT code holds a lanthanide's 4f shell in the core, it uses pslibrary's PAW files with an added f projector. That projector was set by agreement with VASP, so a repeat in VASP isn't wholly independent. "}, "run_times": ["melt and quench of 2 cells with the learned potential PET-MAD, 64 runs (173 atoms): 3,286 to 8,444 s each on 4 vCPUs (AMD EPYC, Intel Xeon).", "r²SCAN relaxation in our DFT code, 126 runs (173 atoms): 131 to 970 s each on 16 vCPUs (AMD EPYC, Intel Xeon).", "HSE06 single point in our DFT code, 4 runs (173 atoms): 811 to 1,374 s each on 16 vCPUs (AMD EPYC, Intel Xeon)."]}